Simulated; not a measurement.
{"film": "amorphous GeSe₂", "gas": "N₂", "method": "Plane-wave PAW DFT in VASP 6.6.1, at Γ, in fixed periodic cells with one neutral molecule or atom of the gas. The learned potential PET-MAD-S 1.6, with D3, proposed the sites and paths, and chose the optimiser's steps. Any structure here was then relaxed on r²SCAN+rVV10's own forces, with a cutoff of 400 eV and VASP's standard PAW datasets for most non-metals. Those settings also gave the vibrations, and leave multiple bonds such as N₂'s about 1% too long. Energies are single points at those structures, with more accurate datasets and a cutoff of 600 eV, in r²SCAN+rVV10, rev-vdW-DF2, PBE0-D3(BJ) and r²SCAN. The last lacks long-range dispersion, and any of them may prefer another site or path than the first's. Spin is assumed to be absent. Energies have no zero-point or thermal term, unless they say so.", "cells": "The film is modelled by 6 periodic cells, with no surface, which were chosen from 10 for a low energy and a wide gap. First a learned NEP potential quenched them from the melt at a median of about 0.5 K/ps under 0.3 GPa, and the learned PET-MAD-S 1.6 annealed those. r²SCAN, in an earlier build of our DFT code, then aged each by keeping whichever of over 100 local disturbances lowered it, and r²SCAN+rVV10 relaxed it to zero stress. This case tried 5 of them, with their atoms relaxed again in VASP.", "check_against_measurements": "This case has no verdict of its own. r²SCAN+rVV10's medians, with zero-point energy, were compared with measurements by marks that were set beforehand. Plain, melt-quenched amorphous SiO₂ passes, against silica glass. For He, Ne, H₂, O₂, Ar and N₂ the barriers to diffusion are off by 0.11 eV (14%) on average, and the permeabilities, at 200 to 1,000 °C, by a factor of 5. With Kr too, the permeabilities' activation energies are off by 0.16 eV (19%). Ar's barriers are too high, and O₂'s and N₂'s too low. SiO₂ of ordinary density that was built by bond switching is too open: its permeabilities are about 30 times too high, and their activation energies just miss their mark of 25%. A looser set of four barriers to diffusion, whose real films may differ from these cells, is off by 44%, and misses its mark of 35%. He's in amorphous ZrSiO₄ is within 1%, and water's is too low by under 10% in SiO₂ and by about a quarter in porous SiCOH, but H₂'s in hydrogenated carbon is six times too high. Against membranes that probably have pores or defects, with no mark, the activation energies of He and H₂ in SiC:H are six to eight times too high, and in the most methylated SiCOH, He's is about 20% too high and CO₂'s a third of the measured one. So a deposited film may pass a gas far more easily than these cells do.", "known_errors": "These are of the barrier to permeation in r²SCAN+rVV10, with percentages of the values' mean size. A case's cells scatter by 0.42 eV (37%) on average, as a standard deviation, so a median of five is itself rough. In cells of 22 films, nearly all of light elements, eight k-points or single points in a second code (our DFT code) each moved it by under 0.01 eV (under 1%) on average. Relaxing at the final settings moved it by 0.02 eV (1%), mostly through one cell that fell by a fifth. In the learned potential, eight copies of the cell with one molecule lowered it by 0.04 eV (3%) on average, and by up to 0.12 eV, in the 20 that converged. A harder search from another seed gave the same value, to 0.03 eV, in 24 of 28 cells, a lower one in two, a higher one in one, and no path in one. ", "film_alone": {"atoms_in_a_cell": {"Ge": 34, "Se": 68}, "density_g_per_cm3": 4.17, "median_gap_at_Γ_eV": {"r²SCAN+rVV10": 1.17, "rev-vdW-DF2": 0.94, "PBE0-D3(BJ)": 2.36, "r²SCAN": 1.17}}, "definitions": "A cell's path is the lowest that was found on which the gas can go on without end, in any one direction, through the periodic film. A window is a narrow place between two voids, and a top is a maximum of the energy along a path. The barrier to permeation is the highest top's energy minus the free gas's, and is negative where the whole path lies below that. The barrier to diffusion is that top's energy minus the cell's lowest site's, for a gas that has come to equilibrium among the sites. The gas has to stay whole, with no new covalent bond, though it may bind to a metal's ion, and H₂O, NH₃, HF and H₂ to any cation. Nothing here includes pinholes, cracks, grain boundaries, pores wider than a cell or transport after a reaction, any of which can carry far more in a real film. The potential searched the windows, dropping any hop in which the gas reacts, and it alone shows that a path joins up. DFT converged those of its tops that could be the highest, and their rivals, and then relaxed to both sides of the highest. A ring is a loop of the film's bonds at that top. The gas is followed in straight lines from the top to the minima on both sides, and may cross the smallest ring well before or after the top, which counts only if that ring is still whole. A larger ring is also named if one was found around the gas at the top. A top's lowest vibration is taken for the one along the path, and is left out. The gas's vibrations are harmonic, with the film held. One whose force constant is negative or under 0.05 eV/Å² is listed as soft, and is raised to that wherever it's used. The film's strain energy is that of its atoms as they stand, with the gas taken away, minus the relaxed film's. Two of the film's atoms count as bonded up to 0.33 Å beyond their covalent radii's sum, but not a metal to a metal, Si or Ge, nor two cations that only share an edge. A bond is listed as broken or made only if their distance also changes by more than 0.5 Å.", "cells_with_a_value": 5, "median_barrier_to_permeation_eV": {"r²SCAN+rVV10": 0.63, "rev-vdW-DF2": 0.68, "PBE0-D3(BJ)": 0.56, "r²SCAN": 0.86}, "methods_with_dispersion_agree_on_that": {"on_the_sign": true, "spread_eV": 0.12, "as_a_percent_of_r²SCAN+rVV10's": 19}, "median_barrier_to_diffusion_eV": {"r²SCAN+rVV10": 0.82, "rev-vdW-DF2": 0.83, "PBE0-D3(BJ)": 0.83, "r²SCAN": 0.81}, "r²SCAN+rVV10's_medians_with_the_gas's_zero-point_energy_eV": {"permeation": 0.66, "diffusion": 0.82}, "rough_permeability": {"about": "By transition-state theory at each cell's highest top alone: (kT/h) × (q_top/q_gas) × exp(−E/kT) × L²/(3V) ÷ RT. E is the barrier to permeation with no zero-point energy, L the path's repeat and V the cell's volume. q_top is the partition function of the gas's vibrations there, less the lowest, and q_gas the free ideal gas's in a unit volume, both from the bottoms of their wells. Every method takes r²SCAN+rVV10's vibrations. For a dilute gas, the flux through a film is this times the difference in pressure, divided by the thickness. It leaves out other paths and tops, tunnelling, the film's own motion and any change in the film on heating. It's therefore uncertain by a power of ten at best, and by many where the barrier is high, the film is cold or the cells differ.", "median_log10_of_mol_per_m_s_Pa": {"25 °C": {"r²SCAN+rVV10": -26.0, "rev-vdW-DF2": -26.9, "PBE0-D3(BJ)": -24.9, "r²SCAN": -30.0}, "200 °C": {"r²SCAN+rVV10": -21.8, "rev-vdW-DF2": -22.3, "PBE0-D3(BJ)": -21.1, "r²SCAN": -24.3}, "400 °C": {"r²SCAN+rVV10": -19.6, "rev-vdW-DF2": -19.9, "PBE0-D3(BJ)": -19.1, "r²SCAN": -21.4}}, "r²SCAN+rVV10's_in_each_cell": {"25 °C": [-30.6, -26.0, -24.7, -26.4, -22.9], "200 °C": [-24.8, -21.8, -21.0, -22.0, -19.8], "400 °C": [-21.8, -19.6, -19.0, -19.6, -18.1]}}, "by_cell": {"cell 1": {"search": "The potential tried 84 windows and relaxed 75 hops among 57 sites, in 57,075 force calls. The path repeats after 14.9 Å. DFT was run at 2 of its 4 tops, and at 5 of rival paths. It found a dip beside the highest, and so searched on beyond that.", "highest_top": {"energy_above_the_free_gas_eV": {"r²SCAN+rVV10": 0.89, "rev-vdW-DF2": 0.83, "PBE0-D3(BJ)": 0.86, "r²SCAN": 1.13}, "r²SCAN+rVV10": {"it_is": "the highest of a few structures that were relaxed across the path, as no saddle converged near the proposed one", "zero-point_energy_above_the_free_gas's_eV": 0.04, "gas's_wavenumbers_per_cm": [120, 150, 170, 220, 2450], "gas's_bonds_Å": [1.115], "nearest_contacts_Å": "N···Se 2.90, N···Se 3.11, N···Se 3.13, N···Se 3.14, N···Se 3.16, N···Se 3.31", "gas's_Bader_charge": -0.1, "from_its_centre_to_the_untouched_film's_nearest_atom_Å": 2.4, "film's_largest_move_Å": "Se 1.17", "film's_strain_energy_eV": 0.65, "film's_bonds_changed": "none", "gas's_atoms_from_its_centre_Å": "N 0.37 0.08 0.41; N -0.37 -0.08 -0.41", "film's_atoms_within_4_Å_of_that_centre": "Se -1.25 1.38 2.44; Se 1.93 0.68 -2.40; Se 2.38 -2.29 0.29; Se -1.79 -2.80 0.35; Se -1.34 3.05 -0.85; Ge 0.35 -3.25 1.33; Se -2.94 1.42 -1.42"}}, "barrier_to_diffusion_eV": {"r²SCAN+rVV10": 1.07, "rev-vdW-DF2": 1.02, "PBE0-D3(BJ)": 1.08, "r²SCAN": 1.1}, "the_step_across_that_top_in_r²SCAN+rVV10": {"gas's_move_Å": 2.9, "film's_largest_move_Å": 1.3, "top_above_the_minima_on_its_two_sides,_at_the_relaxations'_settings_eV": [0.06, 0.36]}}, "cell 2": {"search": "The potential tried 73 windows and relaxed 41 hops among 45 sites, in 34,266 force calls. The path repeats after 14.8 Å. DFT was run at 4 of its 9 tops, and at 1 of rival paths.", "highest_top": {"energy_above_the_free_gas_eV": {"r²SCAN+rVV10": 0.63, "rev-vdW-DF2": 0.68, "PBE0-D3(BJ)": 0.56, "r²SCAN": 0.86}, "r²SCAN+rVV10": {"it_is": "a converged saddle", "zero-point_energy_above_the_free_gas's_eV": 0.03, "gas's_wavenumbers_per_cm": [110, 120, 150, 200, 2460], "gas's_bonds_Å": [1.114], "nearest_contacts_Å": "N···Se 2.97, N···Se 3.18, N···Se 3.20, N···Se 3.25, N···Ge 3.43, N···Ge 3.48", "gas's_Bader_charge": -0.07, "from_its_centre_to_the_untouched_film's_nearest_atom_Å": 2.51, "film's_largest_move_Å": "Se 0.82", "film's_strain_energy_eV": 0.42, "film's_bonds_changed": "none", "gas's_atoms_from_its_centre_Å": "N 0.30 -0.36 0.29; N -0.30 0.36 -0.29", "film's_atoms_within_4_Å_of_that_centre": "Se -1.69 0.39 2.37; Se 2.24 -0.01 -2.20; Se -1.30 -2.26 -1.94; Se 1.92 1.66 2.17; Ge -0.32 2.32 2.52; Ge 0.58 -1.43 -3.15; Se -0.03 -3.83 -0.61; Se -3.72 0.84 -0.93"}}, "barrier_to_diffusion_eV": {"r²SCAN+rVV10": 0.86, "rev-vdW-DF2": 0.91, "PBE0-D3(BJ)": 0.83, "r²SCAN": 0.88}, "the_step_across_that_top_in_r²SCAN+rVV10": {"gas's_move_Å": 5.1, "film's_largest_move_Å": 1.0, "smallest_ring_found_that_the_gas_passes_through": "our search found none, but can miss a large one", "top_above_the_minima_on_its_two_sides,_at_the_relaxations'_settings_eV": [0.18, 0.85]}}, "cell 3": {"search": "The potential tried 73 windows and relaxed 43 hops among 33 sites, in 33,886 force calls. The path repeats after 14.5 Å. DFT was run at 2 of its 3 tops, and at 1 of rival paths.", "highest_top": {"energy_above_the_free_gas_eV": {"r²SCAN+rVV10": 0.54, "rev-vdW-DF2": 0.51, "PBE0-D3(BJ)": 0.49, "r²SCAN": 0.77}, "r²SCAN+rVV10": {"it_is": "the highest of a few structures that were relaxed across the path, as no saddle converged near the proposed one", "zero-point_energy_above_the_free_gas's_eV": 0.03, "gas's_wavenumbers_per_cm": [100, 130, 160, 190, 2470], "gas's_bonds_Å": [1.113], "nearest_contacts_Å": "N···Se 3.03, N···Se 3.10, N···Se 3.14, N···Se 3.15, N···Se 3.27, N···Ge 3.54", "gas's_Bader_charge": -0.07, "from_its_centre_to_the_untouched_film's_nearest_atom_Å": 2.51, "film's_largest_move_Å": "Se 0.78", "film's_strain_energy_eV": 0.38, "film's_bonds_changed": "none", "gas's_atoms_from_its_centre_Å": "N -0.52 -0.14 -0.13; N 0.52 0.14 0.13", "film's_atoms_within_4_Å_of_that_centre": "Se 0.55 1.01 -2.89; Se -1.58 2.00 1.93; Se 1.37 -2.51 -1.59; Se 1.42 -0.66 2.91; Se -1.78 -2.03 1.98; Ge -0.15 1.20 3.44; Ge 1.71 -0.98 -3.40"}}, "barrier_to_diffusion_eV": {"r²SCAN+rVV10": 0.77, "rev-vdW-DF2": 0.75, "PBE0-D3(BJ)": 0.73, "r²SCAN": 0.8}, "the_step_across_that_top_in_r²SCAN+rVV10": {"gas's_move_Å": 6.9, "film's_largest_move_Å": 0.4, "smallest_ring_found_that_the_gas_passes_through": "Ge₁₁Se₁₁", "top_above_the_minima_on_its_two_sides,_at_the_relaxations'_settings_eV": [0.76, 0.66]}}, "cell 4": {"search": "The potential tried 72 windows and relaxed 42 hops among 45 sites, in 36,906 force calls. The path repeats after 19.5 Å. DFT was run at 4 of its 10 tops, and at 0 of rival paths.", "highest_top": {"energy_above_the_free_gas_eV": {"r²SCAN+rVV10": 0.67, "rev-vdW-DF2": 0.7, "PBE0-D3(BJ)": 0.66, "r²SCAN": 0.9}, "r²SCAN+rVV10": {"it_is": "a converged saddle", "zero-point_energy_above_the_free_gas's_eV": 0.03, "gas's_wavenumbers_per_cm": [100, 120, 140, 210, 2460], "gas's_bonds_Å": [1.114], "nearest_contacts_Å": "N···Se 3.01, N···Se 3.10, N···Se 3.13, N···Se 3.13, N···Se 3.21, N···Se 3.55", "gas's_Bader_charge": -0.07, "from_its_centre_to_the_untouched_film's_nearest_atom_Å": 2.02, "film's_largest_move_Å": "Se 1.13", "film's_strain_energy_eV": 0.53, "film's_bonds_changed": "none", "gas's_atoms_from_its_centre_Å": "N -0.31 0.46 -0.05; N 0.31 -0.46 0.05", "film's_atoms_within_4_Å_of_that_centre": "Se 0.65 -0.11 -3.05; Se -2.20 -0.68 2.14; Se 1.59 -0.49 2.77; Se 1.93 2.63 0.21; Se 2.76 -0.10 -2.00; Ge 1.86 1.87 2.47; Se -3.17 -1.04 -1.52"}}, "barrier_to_diffusion_eV": {"r²SCAN+rVV10": 0.82, "rev-vdW-DF2": 0.83, "PBE0-D3(BJ)": 0.83, "r²SCAN": 0.81}, "the_step_across_that_top_in_r²SCAN+rVV10": {"gas's_move_Å": 6.2, "film's_largest_move_Å": 0.9, "smallest_ring_found_that_the_gas_passes_through": "Ge₁₃Se₁₃", "top_above_the_minima_on_its_two_sides,_at_the_relaxations'_settings_eV": [0.82, 0.1]}}, "cell 5": {"search": "The potential tried 71 windows and relaxed 14 hops among 27 sites, in 20,033 force calls. The path repeats after 14.8 Å. DFT was run at 1 of its 5 tops, and at 0 of rival paths.", "highest_top": {"energy_above_the_free_gas_eV": {"r²SCAN+rVV10": 0.45, "rev-vdW-DF2": 0.4, "PBE0-D3(BJ)": 0.43, "r²SCAN": 0.68}, "r²SCAN+rVV10": {"it_is": "the highest of a few structures that were relaxed across the path, as no saddle converged near the proposed one", "zero-point_energy_above_the_free_gas's_eV": 0.03, "gas's_wavenumbers_per_cm": [90, 110, 150, 200, 2470], "gas's_bonds_Å": [1.114], "nearest_contacts_Å": "N···Se 2.96, N···Se 3.06, N···Se 3.21, N···Se 3.42, N···Ge 3.45, N···Se 3.64", "gas's_Bader_charge": -0.05, "from_its_centre_to_the_untouched_film's_nearest_atom_Å": 2.47, "film's_largest_move_Å": "Se 0.50", "film's_strain_energy_eV": 0.32, "film's_bonds_changed": "none", "gas's_atoms_from_its_centre_Å": "N 0.24 -0.38 -0.33; N -0.24 0.38 0.33", "film's_atoms_within_4_Å_of_that_centre": "Se 0.15 2.01 -2.11; Se -1.79 -2.04 1.38; Se 2.27 -1.33 1.95; Ge 2.45 1.38 -2.31; Se 0.38 1.19 3.60; Se -3.76 0.43 -0.60; Ge 3.89 -0.51 0.45; Se 3.54 1.76 -0.20"}}, "barrier_to_diffusion_eV": {"r²SCAN+rVV10": 0.65, "rev-vdW-DF2": 0.59, "PBE0-D3(BJ)": 0.66, "r²SCAN": 0.65}, "the_step_across_that_top_in_r²SCAN+rVV10": {"gas's_move_Å": 6.4, "film's_largest_move_Å": 0.3, "smallest_ring_found_that_the_gas_passes_through": "Ge₁₀Se₁₀", "top_above_the_minima_on_its_two_sides,_at_the_relaxations'_settings_eV": [0.65, 0.58]}}}, "notes_on_the_results": {"doubts": ["At cell 1's lowest site, the film has settled 0.18 eV below its first form, even with the gas taken out, so that energy counts from the settled film."]}, "run_times": ["r²SCAN+rVV10 relaxation and vibrations of the free gas, in VASP (2 atoms): 443 s on 16 vCPUs (Intel Xeon).", "single points in r²SCAN+rVV10, then rev-vdW-DF2, then r²SCAN, then PBE0-D3(BJ), in VASP, 17 runs (2 to 104 atoms): 156 to 8,447 s each on 16 vCPUs (AMD EPYC, Intel Xeon).", "r²SCAN+rVV10 relaxation of the film alone, in VASP, 11 runs (102 atoms): 829 to 4,444 s each on 16 vCPUs (AMD EPYC, Intel Xeon).", "the search for sites and paths with the learned potential PET-MAD-S 1.6, 5 runs (104 atoms): 2,251 to 6,766 s each on 16 vCPUs (AMD EPYC, Intel Xeon).", "r²SCAN+rVV10 relaxation of the gas at a site, in VASP, 20 runs (104 atoms): 601 to 3,503 s each on 16 vCPUs (AMD EPYC, Intel Xeon).", "r²SCAN+rVV10 search for the saddle at a top, in VASP, 21 runs (104 atoms): 1,279 to 11,762 s each on 16 vCPUs (AMD EPYC, Intel Xeon).", "r²SCAN+rVV10 relaxations from both sides of the highest top, in VASP, 6 runs (104 atoms): 2,721 to 10,141 s each on 16 vCPUs (AMD EPYC, Intel Xeon).", "single points in r²SCAN+rVV10, in VASP, 10 runs (102 atoms): 739 to 1,700 s each on 16 vCPUs (AMD EPYC, Intel Xeon).", "r²SCAN+rVV10 vibrations of the gas in the held film, in VASP, 10 runs (104 atoms): 2,330 to 4,629 s each on 16 vCPUs (AMD EPYC, Intel Xeon)."]}